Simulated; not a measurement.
{"formula": "CaIrB", "space_group": "P-6m2", "property": "optical response and colour of a metal", "method": {"name": "r²SCAN", "program": "dft", "known_error": "In our tests on 21 metals, its reflectance near 633 nm missed the measured one by 4 percentage points in the median, but by 19 to 28 in copper, TiN and AuAl₂, and in an earlier test by 38 in VN."}, "notes": ["The spectrum is that of independent particles, without local fields or spin–orbit coupling. The free electrons' damping isn't calculated, but taken as 0.1 eV. The transitions between bands are smeared by 0.1 eV, and their lifetimes, which would smooth peaks and dips, are left out.", "A reflectance is a flat surface's at normal incidence, and the colour is that of its mirror reflection in daylight. They and ε are means over polarisations. The film is free-standing and has that mean ε, and the sunlight is AM1.5G. The sphere is far smaller than the wavelength, and a value for a range is a mean over photon energy. The dip is the lowest clear local minimum from 390 to 750 nm, and its place is only rough.", "The lowest plasmon is taken as the first energy at which ε₁ rises through zero with an ε₂ under 2, or under 5 if that zero is sharp. The strongest peak of energy loss can lie far higher."], "caution": "The crystal's structure or ground state is in some doubt; see the notes after the results.", "structure": {"cell": {"a": 3.578, "c": 4.536}, "sites": [["Ca", "1a", 0, 0, 0], ["Ir", "1d", "1/3", "2/3", 0.5], ["B", "1f", "2/3", "1/3", 0.5]], "relaxed_in": "r²SCAN", "starting_structure": "a calculated one from the Alexandria database"}, "values": {"unscreened_plasma_energy_of_free_electrons_eV": 5.09, "least_unscreened_plasma_energy_over_polarisations_eV": 2.75, "polarisation_of_plasmon_and_onset": "across c", "lowest_plasmon_eV": 1.72, "interband_onset_eV": null, "width_of_clear_window_above_plasmon_eV": 0.0, "reflectance_percent": {"450 nm": 53, "550 nm": 40, "633 nm": 30, "650 nm": 28}, "permittivity_at_633_nm": {"ε1": 7.7, "ε2": 5.9}, "dip_in_reflectance": {"wavelength_nm": 700, "reflectance_percent": 21}, "interband_ε2": {"0.5 eV": 103, "0.75 eV": 18, "1 eV": 6.2, "1.25 eV": 3.2, "1.5 eV": 2.1, "2 eV": 6.1, "3 eV": 17, "5 eV": 5.9}, "colour_CIELAB": {"L*": 69, "a*": -4, "b*": -14, "C*": 15}, "sunlight_absorbed_by_an_opaque_piece_percent": 47, "daylight_through_a_10_nm_film_percent": 36, "width_of_hyperbolic_range_eV": 0.37, "absorption_of_a_small_sphere_in_water_um2_per_um3": {"400 to 700 nm": 9.5, "700 to 1350 nm": 11}, "mean_interband_ε2_from_800_to_2500_nm": 16}, "ground_state": {"method": "r²SCAN", "program": "dft", "energy_above_hull_meV_per_atom": 40, "magnetic_order": "none"}, "notes_on_the_results": {"notes": ["The free electrons' plasma energy is 5.09 eV (5.9 across c and 2.7 along c). The plasmon is given for light polarised across c, where the crystal conducts best. With the transitions between bands, the lowest plasmon lies at 1.72 eV, where that polarisation's ε₁ rises through zero and ε₂, with the free electrons' part, is 3.4. With such a loss a zero counts only if its width is under a fifth of its energy, and this one's width is 0.17 eV, which depends on the assumed damping. By axis, the lowest plasmons are: 1.72 eV across c and 7.78 eV (a zero at 1.08 eV is too damped) along c.", "Up to 8 eV, the mean ε₂ of the transitions between bands has local peaks of 149 at 0.4 eV and 22 at 2.7 eV. For light polarised across c, the ε₂ of the transitions between bands is already over 1 at 0.3 eV, the lowest energy that is looked at, so no onset is given. It is over 1 at the plasmon, so no clear window, in which it would stay under 1, opens there.", "At 633 nm, depending on the polarisation, it reflects 32% across c and 24% along c, a contrast of 8 points.", "Between 0.5 and 5 eV, a small sphere of it in water absorbs with its most prominent peak at 1.63 eV, where its cross-section for each volume is 41 μm² per μm³ and ε is −3.7 + 2.9i for the polarisation that absorbs most. By 5 eV that cross-section has risen further, to 76. The sphere's plasmon needs ε₁ near −3.5 and a small ε₂.", "From 1.27 eV to 1.64 eV the crystal is hyperbolic: ε₁ is negative for one polarisation and positive for another, and in both larger in size than ε₂. The loss matters least at 1.54 eV, where ε is −7.7 + 3.0i across c and 5.5 + 2.2i along c. Its lower end is set by the positive ε₁, and just beyond it ε is 2.7 + 2.8i along c. Its upper end is set by the negative ε₁, and just beyond it ε is −2.8 + 3.0i across c.", "The remaining notes are on the crystal's structure and ground state.", "Another structure of this formula, one from Alexandria in space group Cmce, lies 23 meV per atom below the crystal."]}, "run_times": {"this_property": ["r²SCAN single point with independent-particle optics (3 atoms, 1,440 k-points, 42 bands, k·p interpolation between the k-points): 36 s on 4 vCPUs (Intel Xeon)."]}}